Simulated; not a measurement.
{"material": "amorphous SiO₂/largely crystalline HfO₂ with an oxide layer of 50% Ce and 50% Sn", "family": "dipole layers between amorphous silica and largely crystalline hafnia", "design": {"dopant": "Sn", "codopant": "Ce", "share": 50}, "added_cations_1e14_per_cm2": {"Ce": 3.63, "Sn": 3.63}, "method": "Learned potentials made this structure. NEP89 quenched the two films, and PET-MAD relaxed them, and then, with every mass set to 25 u, melted the middle of the stack at 5000 K, held it at 3200 K for 4.5 ps, cooled it to 1400 K in 9 ps and then to 100 K, and relaxed it. r²SCAN at 500 eV (PAW, Γ point, dipole correction) then relaxed it for up to 12 steps, towards 0.12 eV/Å. Atoms tagged 0 stayed where the potentials put them, and those tagged 2 moved as one body. The undoped stacks' and crystalline oxides' values were calculated beforehand in the DFT code, with the same PAW files. A threshold shift is the vacuum step of a blank, which is the same stack with a layer of HfO₂, less this stack's.", "check_against_measurements": "This method missed its check: for six elements, differences between mean shifts were 0.32 V off, where 0.25 was allowed and predicting no change gives 0.44. That supports a large change's direction, and not its size. The other quantities are unchecked. No measured shift was compared for Ce. No measured shift was compared for Sn.", "limits": "There is no silicon channel, gate metal or fixed charge, and the layer was put at the interface by hand. The potentials have no explicit long-range electrostatics. PET-MAD's energies favour large dipoles more than r²SCAN's do, so it probably exaggerates differences between layers. The slab's free faces can set its gap. The melt's height is fixed by an assumed volume for each oxide, which the added thickness mostly repeats.", "note": "This is one small glass. Its step scatters from glass to glass by 0.6 to 1.2 V, depending on the layer, so only the mean of many is a prediction. A state's shares are as the DFT code divides it among the atoms, and another division would give other shares.", "zero_of_the_shifts": "The blank only adds HfO₂ to HfO₂, which should shift nothing, yet its vacuum step lies 0.26 ± 0.05 V from that of the stack with no layer, for an unknown cause. So the zero of these shifts is unsure by about that much, and those from the blank were mostly more negative than the measured ones.", "threshold_shift_of_all_cells_V": {"mean": -0.331, "standard_error": 0.055, "cells": 119, "mean_from_the_stack_with_no_layer": -0.073}, "left_out_of_the_mean_because": "the gap was under 0.2 eV", "r2SCAN": {"vacuum_step_hafnia_less_silica_eV": -1.464, "slab_gap_eV": 0.018, "highest_filled_state_shares": {"O": 0.96, "Si": 0.0, "Hf": 0.03, "Ce": 0.01, "Sn": 0.0}, "lowest_empty_state_shares": {"O": 0.95, "Si": 0.0, "Hf": 0.03, "Ce": 0.01, "Sn": 0.0}, "threshold_shift_V": 0.437, "largest_force_left_eV_per_angstrom": 0.106, "dopants": {"Ce": {"effective_coordination_number": 5.03, "oxygen_bond_angstrom": 2.248, "share_of_its_oxygens_on_Si": 0.43, "share_of_its_oxygens_on_Hf": 0.43}, "Sn": {"effective_coordination_number": 4.36, "oxygen_bond_angstrom": 2.037, "share_of_its_oxygens_on_Si": 0.56, "share_of_its_oxygens_on_Hf": 0.38}}, "Si_O_Si_bridges": 39, "oxygens_on_one_Si": 19, "O_O_bonds": 0}, "structure_from_the_learned_potentials": {"cell_angstrom": [10.5, 10.5, 29.0], "elements": "O Si O Si O O O O O O Si O Si O O O O Si O Si O O O Si O O Si O O O O Si Si Si O O Si O Si O O O O O O O Si Si Si O Si O Si Si O Si O O O O Si O Si Si O O O O O O Si O O Hf O O O O O O O Hf O O Hf O O Hf Hf Hf Hf O O O O O Hf O O O O O Hf O Hf Hf Hf O Hf O Hf Hf O O O Hf O Hf Hf O O O O Hf O O O O O O Hf O O Hf O O Hf O O Hf Hf O O O Ce O Sn O O O Ce O O O Sn Sn O O O O Sn O O Ce Ce O O O", "tags": "100011000101101101011011100110011111000111001110001001111000010000000100112112122211122211122211212112212121122112112112212212222112221121122211111111111111111111111111", "positions_angstrom": [[9.68, 5.392, 10.404], [8.499, 0.38, 6.235], [6.005, 5.307, 7.827], [9.253, 5.872, 6.77], [6.357, 2.252, 11.729], [7.028, 3.703, 9.66], [2.183, 1.842, 8.016], [8.112, 10.235, 7.678], [0.698, 2.908, 6.095], [6.426, 0.967, 9.556], [9.8, 2.844, 6.942], [6.293, 8.953, 9.037], [1.022, 1.986, 9.156], [5.594, 0.103, 7.208], [3.168, 3.675, 12.086], [1.398, 9.046, 11.847], [1.512, 9.627, 7.684], [5.468, 1.183, 10.865], [10.091, 1.973, 8.279], [9.524, 6.83, 9.638], [4.368, 4.152, 9.591], [7.318, 10.379, 5.223], [1.508, 0.867, 17.658], [3.319, 3.26, 10.534], [3.97, 8.509, 13.166], [7.854, 5.862, 5.938], [1.434, 7.113, 5.921], [6.556, 8.362, 12.436], [2.828, 8.313, 9.646], [1.994, 0.681, 5.655], [9.397, 4.352, 7.308], [8.238, 0.667, 17.385], [9.944, 0.966, 11.406], [9.413, 5.176, 12.029], [8.271, 7.577, 10.4], [0.416, 7.565, 9.993], [5.011, 2.874, 6.02], [5.503, 6.865, 5.72], [4.252, 7.87, 5.728], [6.97, 10.467, 18.363], [9.241, 6.635, 12.799], [0.637, 0.892, 10.269], [9.069, 6.907, 8.033], [4.816, 9.271, 5.012], [8.959, 2.223, 10.994], [3.86, 2.758, 15.309], [7.596, 3.104, 11.093], [2.5, 8.381, 8.076], [2.096, 2.129, 6.411], [8.59, 2.023, 6.212], [1.797, 7.844, 10.852], [5.71, 4.23, 5.439], [5.738, 3.947, 8.703], [8.782, 8.908, 15.422], [7.991, 4.362, 12.043], [5.33, 9.374, 12.954], [2.74, 0.887, 13.831], [1.685, 7.072, 7.54], [0.053, 6.23, 5.802], [9.991, 10.393, 5.929], [1.025, 9.971, 6.154], [4.024, 1.782, 10.448], [6.66, 10.376, 8.39], [6.28, 5.552, 6.226], [3.852, 8.416, 7.194], [5.303, 1.534, 5.138], [3.381, 3.003, 5.986], [5.571, 2.79, 7.564], [1.128, 8.597, 5.326], [1.76, 3.218, 9.971], [5.718, 0.02, 5.585], [2.946, 6.941, 5.235], [9.019, 10.143, 11.308], [9.796, 9.391, 19.882], [6.425, 9.312, 22.168], [4.292, 1.028, 17.7], [1.512, 2.583, 19.504], [6.422, 4.065, 22.17], [2.532, 4.094, 17.612], [8.175, 3.739, 23.981], [8.175, 8.99, 23.982], [4.673, 5.179, 22.463], [0.214, 7.802, 18.925], [0.878, 3.081, 15.561], [7.824, 3.847, 17.24], [9.923, 9.313, 22.165], [1.181, 1.296, 23.928], [8.173, 10.428, 22.455], [6.628, 9.185, 19.913], [2.696, 0.809, 19.386], [9.932, 5.998, 19.578], [9.927, 1.338, 21.974], [4.675, 1.296, 23.928], [2.921, 4.066, 22.17], [4.047, 2.477, 19.71], [9.224, 2.098, 17.412], [4.675, 10.427, 22.456], [8.204, 10.298, 15.988], [1.172, 3.737, 23.988], [8.263, 7.95, 19.867], [8.194, 5.282, 20.364], [6.424, 6.589, 21.979], [2.923, 7.843, 23.56], [7.406, 5.953, 17.823], [2.923, 2.59, 23.555], [0.692, 2.763, 17.588], [9.924, 2.592, 23.556], [2.212, 7.311, 17.09], [3.95, 4.575, 16.087], [1.169, 8.99, 23.982], [1.174, 5.177, 22.463], [1.218, 9.027, 17.382], [9.53, 10.228, 18.121], [2.926, 1.343, 21.968], [6.941, 1.908, 17.082], [2.857, 4.12, 19.622], [4.67, 3.737, 23.984], [6.351, 5.675, 19.58], [3.966, 7.705, 17.992], [9.927, 4.062, 22.169], [8.167, 1.3, 23.926], [5.467, 7.592, 19.46], [1.18, 6.549, 23.932], [1.172, 10.429, 22.455], [5.256, 8.273, 16.66], [2.928, 6.593, 21.976], [2.922, 9.317, 22.173], [9.923, 6.588, 21.978], [8.176, 6.548, 23.934], [4.558, 5.08, 20.336], [5.75, 1.676, 18.895], [6.422, 1.339, 21.97], [4.675, 8.986, 23.982], [6.425, 7.84, 23.56], [5.607, 10.266, 14.256], [9.011, 4.877, 15.65], [9.924, 7.845, 23.558], [6.588, 3.633, 18.906], [4.672, 6.169, 14.827], [6.422, 2.591, 23.553], [8.176, 5.178, 22.461], [4.674, 6.546, 23.938], [2.312, 9.685, 15.72], [4.957, 0.01, 20.185], [0.011, 5.904, 15.006], [4.642, 5.761, 17.699], [6.028, 7.413, 10.205], [1.189, 5.253, 20.271], [7.802, 7.62, 15.333], [2.888, 9.325, 18.6], [1.823, 2.964, 13.697], [1.376, 7.425, 14.143], [2.489, 6.61, 11.646], [6.198, 4.508, 16.031], [3.164, 6.699, 13.564], [8.553, 8.468, 12.227], [9.288, 9.253, 13.886], [10.206, 8.408, 16.057], [8.177, 10.446, 20.47], [2.438, 5.054, 14.624], [6.305, 6.589, 16.186], [5.161, 10.32, 11.639], [0.064, 4.515, 12.959], [1.295, 9.76, 13.821], [4.144, 0.618, 15.61], [1.11, 10.322, 20.326], [0.22, 1.192, 12.826], [9.893, 4.522, 18.184]]}, "structure_after_r2SCAN": {"cell_angstrom": [10.5, 10.5, 29.0], "elements": "O Si O Si O O O O O O Si O Si O O O O Si O Si O O O Si O O Si O O O O Si Si Si O O Si O Si O O O O O O O Si Si Si O Si O Si Si O Si O O O O Si O Si Si O O O O O O Si O O Hf O O O O O O O Hf O O Hf O O Hf Hf Hf Hf O O O O O Hf O O O O O Hf O Hf Hf Hf O Hf O Hf Hf O O O Hf O Hf Hf O O O O Hf O O O O O O Hf O O Hf O O Hf O O Hf Hf O O O Ce O Sn O O O Ce O O O Sn Sn O O O O Sn O O Ce Ce O O O", "tags": "100011000101101101011011100110011111000111001110001001111000010000000100112112122211122211122211212112212121122112112112212212222112221121122211111111111111111111111111", "positions_angstrom": [[9.621, 5.41, 10.41], [8.499, 0.38, 6.235], [6.005, 5.307, 7.827], [9.253, 5.872, 6.77], [6.312, 2.259, 11.722], [7.004, 3.734, 9.682], [2.183, 1.842, 8.016], [8.112, 10.235, 7.678], [0.698, 2.908, 6.095], [6.425, 0.995, 9.532], [9.8, 2.844, 6.942], [6.286, 8.967, 9.057], [1.019, 2.006, 9.14], [5.594, 0.103, 7.208], [3.155, 3.746, 12.024], [1.386, 9.098, 11.76], [1.512, 9.627, 7.684], [5.435, 1.222, 10.806], [10.091, 1.973, 8.279], [9.479, 6.839, 9.628], [4.349, 4.204, 9.547], [7.318, 10.379, 5.223], [1.406, 1.144, 17.459], [3.301, 3.319, 10.47], [3.886, 8.651, 13.157], [7.854, 5.862, 5.938], [1.434, 7.113, 5.921], [6.467, 8.401, 12.371], [2.83, 8.308, 9.638], [1.994, 0.681, 5.655], [9.397, 4.352, 7.308], [8.162, 0.924, 17.213], [9.888, 1.0, 11.344], [9.336, 5.232, 12.028], [8.208, 7.575, 10.368], [0.365, 7.586, 9.968], [5.011, 2.874, 6.02], [5.503, 6.865, 5.72], [4.252, 7.87, 5.728], [6.883, 10.712, 18.184], [9.161, 6.691, 12.784], [0.634, 0.937, 10.274], [9.069, 6.907, 8.033], [4.816, 9.271, 5.012], [8.903, 2.245, 10.943], [3.723, 2.876, 15.195], [7.553, 3.12, 11.105], [2.5, 8.381, 8.076], [2.096, 2.129, 6.411], [8.59, 2.023, 6.212], [1.751, 7.868, 10.793], [5.71, 4.23, 5.439], [5.738, 3.947, 8.703], [8.652, 9.094, 15.32], [7.952, 4.363, 12.079], [5.268, 9.448, 12.859], [2.632, 0.994, 13.734], [1.685, 7.072, 7.54], [0.053, 6.23, 5.802], [9.991, 10.393, 5.929], [1.025, 9.971, 6.154], [4.001, 1.843, 10.391], [6.66, 10.376, 8.39], [6.28, 5.552, 6.226], [3.852, 8.416, 7.194], [5.303, 1.534, 5.138], [3.381, 3.003, 5.986], [5.571, 2.79, 7.564], [1.128, 8.597, 5.326], [1.734, 3.265, 9.94], [5.718, 0.02, 5.585], [2.946, 6.941, 5.235], [9.019, 10.143, 11.244], [9.697, 9.692, 19.747], [6.32, 9.71, 21.983], [4.196, 1.274, 17.544], [1.416, 2.865, 19.346], [6.318, 4.464, 21.984], [2.475, 4.359, 17.47], [8.071, 4.137, 23.795], [8.07, 9.389, 23.796], [4.568, 5.578, 22.278], [0.104, 8.093, 18.822], [0.735, 3.476, 15.465], [7.755, 4.101, 16.994], [9.819, 9.712, 21.98], [1.077, 1.695, 23.743], [8.069, 10.826, 22.27], [6.492, 9.484, 19.759], [2.622, 1.1, 19.165], [9.853, 6.271, 19.366], [9.822, 1.737, 21.789], [4.571, 1.695, 23.742], [2.816, 4.465, 21.985], [3.971, 2.782, 19.506], [9.142, 2.361, 17.275], [4.57, 10.825, 22.271], [8.161, 10.553, 15.823], [1.067, 4.135, 23.803], [8.151, 8.307, 19.744], [8.086, 5.64, 20.162], [6.319, 6.988, 21.793], [2.819, 8.241, 23.375], [7.297, 6.234, 17.587], [2.818, 2.988, 23.37], [0.596, 3.021, 17.433], [9.82, 2.991, 23.371], [2.009, 7.532, 17.029], [3.882, 4.695, 15.927], [1.065, 9.388, 23.797], [1.069, 5.576, 22.278], [1.035, 9.332, 17.24], [9.467, 10.49, 17.963], [2.822, 1.742, 21.783], [6.872, 2.149, 16.908], [2.757, 4.4, 19.47], [4.565, 4.135, 23.799], [6.224, 5.919, 19.319], [3.802, 7.97, 17.851], [9.822, 4.46, 21.984], [8.062, 1.698, 23.74], [5.389, 7.898, 19.223], [1.075, 6.948, 23.747], [1.068, 10.828, 22.27], [4.957, 8.563, 16.422], [2.824, 6.991, 21.79], [2.818, 9.716, 21.988], [9.819, 6.987, 21.793], [8.071, 6.947, 23.748], [4.426, 5.443, 20.154], [5.664, 1.959, 18.681], [6.317, 1.738, 21.784], [4.57, 9.385, 23.796], [6.32, 8.239, 23.375], [5.574, 10.395, 14.118], [8.768, 5.011, 15.416], [9.82, 8.244, 23.372], [6.478, 3.92, 18.707], [4.617, 6.325, 14.668], [6.317, 2.99, 23.368], [8.071, 5.577, 22.275], [4.569, 6.945, 23.752], [2.15, 9.842, 15.618], [4.858, 0.337, 20.036], [0.002, 5.883, 14.979], [4.58, 6.051, 17.496], [5.972, 7.388, 10.137], [1.082, 5.563, 20.106], [7.554, 7.924, 15.204], [2.762, 9.603, 18.452], [1.768, 3.055, 13.553], [1.282, 7.541, 14.103], [2.428, 6.637, 11.601], [6.052, 4.678, 15.921], [3.06, 6.855, 13.486], [8.459, 8.499, 12.167], [9.2, 9.352, 13.789], [10.031, 8.574, 16.018], [8.07, 10.785, 20.288], [2.407, 5.189, 14.512], [6.099, 6.846, 16.014], [5.075, 10.346, 11.531], [0.034, 4.603, 12.931], [1.131, 9.845, 13.68], [4.048, 0.678, 15.427], [1.005, 10.656, 20.156], [0.123, 1.276, 12.784], [9.84, 4.861, 17.921]]}, "run_times": ["melt and quench of 2 cells with the learned potential PET-MAD, 64 runs (168 atoms): 2,200 to 5,643 s each on 4 vCPUs (AMD EPYC, Intel Xeon).", "r²SCAN relaxation, 127 runs (168 atoms): 482 to 7,716 s each on 16 vCPUs (AMD EPYC, Intel Xeon).", "HSE06 single point, 4 runs (168 atoms): 494 to 1,278 s each on 16 vCPUs (AMD EPYC, Intel Xeon)."]}